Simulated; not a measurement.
{"title": "Sc dissolved in ZrSi₂", "series": ["Guests in ZrSi₂, on the Si site", "Guests in ZrSi₂, on the Zr site", "Sc in silicides, on a metal's site", "Sc in silicides, on a non-metal's site"], "method": "Plane-wave PAW DFT in our DFT code, in a neutral periodic cell of the ideal crystal, of fixed size, at 0 K, with no zero-point energy or spin–orbit coupling. The learned potential PET-MAD-S 1.6 proposed starting structures, and gives none of the values. r²SCAN relaxed them with quicker settings: a 2×2×2 k-mesh, a smearing of 0.2 eV, coarser grids, larger cores for a host's late metals, and plane waves that fade out around 390 eV. r²SCAN's energies are single points at those structures, on a 5×5×5 mesh (interpolated from a coarser one) with that cutoff at 390 eV and a search for lower electronic and magnetic states, and are extrapolated from a smearing of 0.1 eV to none. PBEsol, RPBE and optB86b-vdW gave single points on the coarse mesh, with spin only where r²SCAN has moments and with those structures stretched to each one's own lattice, and take r²SCAN's correction for the mesh.", "definitions": "A solution energy is that of putting one guest atom in the crystal, and is positive where that costs energy. The guest comes from hexagonal close-packed Sc. A removed host atom goes to a reservoir at either of two limits. Each is where the host meets that pure element (hexagonal close-packed Zr; diamond-cubic Si) or, if that comes first, where the other element's vacancies cost nothing. Each method has its own limits, which are named as in r²SCAN. These are outer bounds, which ignore antisites, the host's other compounds and any that the guest would form. A relaxation volume is by how much the defect would swell the crystal at a fixed shape (which the bulk modulus also assumes), from the cell's pressure. The strain energy is roughly what that swelling would take off the solution energy, and hasn't been taken off. A route's highest saddle includes the making of any vacancy, and so is its activation energy in equilibrium, along its easiest direction. Routes and sites that aren't listed aren't compared, and may be lower.", "known_errors": "These solution energies haven't been checked against measurements. In compounds, activation energies were on average 51% off the measured ones, and 9 of 10 were too high. That misses our mark for the values. In tests, a final mesh 1.6 times as dense moved 9 solution energies by 0.03 eV on average (0.9% of their size, and 0.06 eV at most). Cells of twice the size moved 15 solution energies by 0.05 eV on average (1.4% of their size, and 0.19 eV at most). VASP in our DFT code's place moved 9 solution energies by 0.01 eV on average (0.3% of their size, and 0.03 eV at most).", "host": {"name": "ZrSi₂", "structure": "ZrSi₂ type (C49)", "space_group": "Cmcm (63)", "r²SCAN lattice constants, Å": [3.688, 14.868, 3.666], "r²SCAN bulk modulus, GPa": 133, "supercell": "120 sites, at least 13.93 Å from their images", "formation energy, eV per atom": {"r²SCAN": -0.66, "PBEsol": -0.76, "RPBE": -0.63, "optB86b-vdW": -0.67}, "r²SCAN mean Bader charges, e": {"Zr": 1.44, "Si": -0.72}, "r²SCAN chemical potentials, in eV from the pure elements'": {"Zr-rich (where Si vacancies cost nothing)": {"Zr": -0.4, "Si": -0.79}, "Si-rich": {"Zr": -1.99, "Si": 0.0}}}, "sites": {"on the Zr site": {"solution energy, eV": {"against pure Zr": {"r²SCAN": 0.13, "PBEsol": 0.16, "RPBE": 0.18, "optB86b-vdW": 0.09}, "Zr-rich (where Si vacancies cost nothing)": {"r²SCAN": -0.27, "PBEsol": 0.16, "RPBE": -0.04, "optB86b-vdW": 0.09}, "Si-rich": {"r²SCAN": -1.85, "PBEsol": -2.12, "RPBE": -1.7, "optB86b-vdW": -1.92}}, "agreement": "r²SCAN, PBEsol, RPBE and optB86b-vdW put its value against pure Zr from 0.09 to 0.18 eV, a spread of 69% of r²SCAN's value.", "in r²SCAN": {"guest's nearest atoms' distances, Å": {"Si": [2.71, 2.71, 2.71, 2.71, 2.82, 2.82, 2.82, 2.82, 2.95, 2.95]}, "guest's Bader charge, e": 1.46, "guest's Bader volume, Å³": 10.5, "guest's moment, μB": 0.0, "relaxation volume, Å³": -0.2, "those distances in the perfect crystal, Å": {"Si": [2.72, 2.72, 2.72, 2.72, 2.82, 2.82, 2.82, 2.82, 2.98, 2.98]}, "guest's distance from the site, Å": 0.01, "largest move of a host atom, Å": 0.02, "strain energy of the fixed cell, eV": 0.0, "atoms around the guest (x y z from it, Å)": "Si 1.84 0.79 1.83; Si -1.84 0.79 1.83; Si 1.84 0.79 -1.83; Si -1.84 0.79 -1.83; Si -1.83 -2.14 0.00; Si 1.83 -2.14 0.00; Si 0.00 -2.15 -1.82; Si 0.00 -2.15 1.82; Si -1.84 2.31 0.00; Si 1.84 2.31 0.00"}}, "on the Si site": {"solution energy, eV": {"against pure Si": {"r²SCAN": 0.7, "PBEsol": 0.89, "RPBE": 0.81, "optB86b-vdW": 0.71}, "Zr-rich (where Si vacancies cost nothing)": {"r²SCAN": -0.09, "PBEsol": -0.25, "RPBE": -0.02, "optB86b-vdW": -0.29}, "Si-rich": {"r²SCAN": 0.7, "PBEsol": 0.89, "RPBE": 0.81, "optB86b-vdW": 0.71}}, "agreement": "r²SCAN, PBEsol, RPBE and optB86b-vdW put its value against pure Si from 0.70 to 0.89 eV, a spread of 27% of r²SCAN's value.", "in r²SCAN": {"guest's nearest atoms' distances, Å": {"Si": [2.77, 2.77, 2.78, 2.78, 2.78, 2.78], "Zr": [2.8, 2.8, 2.8, 2.8]}, "guest's Bader charge, e": 1.21, "guest's Bader volume, Å³": 10.9, "guest's moment, μB": 0.0, "relaxation volume, Å³": 9.9, "those distances in the perfect crystal, Å": {"Si": [2.39, 2.39], "Zr": [2.72, 2.72, 2.72, 2.72, 2.98, 2.98]}, "guest's distance from the site, Å": 0.89, "largest move of a host atom, Å": 0.28, "strain energy of the fixed cell, eV": 0.02, "atoms around the guest (x y z from it, Å)": "Si 0.00 2.17 -1.72; Si 0.00 2.17 1.72; Si -1.91 -2.01 0.00; Si 1.91 -2.01 0.00; Si 0.00 -2.01 -1.91; Si 0.00 -2.01 1.91; Zr 1.97 0.11 -1.99; Zr -1.97 0.11 -1.99; Zr -1.97 0.11 1.99; Zr 1.97 0.11 1.99", "each Wyckoff site's energy over the lowest, with the quicker settings, eV": [["4c", 0.0], ["4c", 0.46]]}}}, "compared": {"Zr-rich (where Si vacancies cost nothing)": {"lowest of these sites": {"r²SCAN": "Zr site", "PBEsol": "Si site", "RPBE": "Zr site", "optB86b-vdW": "Si site"}, "each route's highest saddle over the guest on its lowest site, eV": {"by Zr vacancies": {"r²SCAN": 8.26, "PBEsol": 9.24, "RPBE": 7.93, "optB86b-vdW": 8.96}}}, "Si-rich": {"lowest of these sites": {"r²SCAN": "Zr site", "PBEsol": "Zr site", "RPBE": "Zr site", "optB86b-vdW": "Zr site"}, "each route's highest saddle over the guest on its lowest site, eV": {"by Zr vacancies": {"r²SCAN": 6.68, "PBEsol": 6.55, "RPBE": 6.27, "optB86b-vdW": 6.57}}}}, "run_times": ["r²SCAN relaxation of the perfect supercell, in our DFT code (120 atoms): 83 s on 16 vCPUs (AMD EPYC).", "r²SCAN single points at the full cutoff, on the fine mesh with a search for lower electronic states, and on the coarse mesh, in our DFT code, 3 runs (120 atoms): 26 to 35 s each on one H100.", "single points in PBEsol, RPBE, optB86b-vdW, in our DFT code, 3 runs (120 atoms): 9 to 20 s each on one H100.", "relaxations of a reference crystal or molecule in each functional, in our DFT code, 8 runs (2 to 8 atoms): 5 to 55 s each on 8 vCPUs (AMD EPYC).", "a search for single sites' forms with the learned potential PET-MAD-S 1.6, which only proposes structures, 2 runs (120 atoms): 87 to 222 s each on 4 vCPUs (AMD EPYC).", "r²SCAN relaxations of one site, in our DFT code, 2 runs (120 atoms): 94 to 169 s each on 8 vCPUs (AMD EPYC 9755)."]}